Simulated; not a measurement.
{"formula": "MnIn4", "space_group": "Im-3m", "property": "magnetic ground state among collinear orders", "method": {"name": "r²SCAN", "program": "dft", "known_error": "On metals of V to Ni other than oxides and halides in our tests, it told rightly whether a magnet has a net moment or is an antiferromagnet in 82 of 96, made strong magnets' net moments 14% too large on average, and gave moments to 13 of 22 that have no magnetic order. Its competing phases and elements may have used any of our builds. Put on one zero, their energies agreed within 0.13 meV per atom in nine of ten, but about one magnetic run in fifty ended in another state."}, "notes": ["The moments are spins alone, and a site's is that within a sphere whose radius is about 0.4 of its atom's shortest bond.", "Plain r²SCAN's moments in the antiferromagnetic metals that we tested were about right where the measured ones are large, but 1 to 2 μB too high where those are about 2 μB or less. Plain r²SCAN also gives moments, small or large, to many metals that have no magnetic order."], "caution": "Some of these results are doubtful; see the notes after them.", "values": {"magnetic_order": "antiferromagnetic", "kind_of_order_is_decided_in_this_method": true, "net_moment_μB_per_formula_unit": 0.0, "site_moments_μB": {"Mn": [3.16, -3.16]}, "list_of_orders": [{"order": "the ground state's order (spins opposed in all of the Mn–Mn pairs at 5.43 Å and none at 6.27 Å)", "energy_meV_per_magnetic_atom": -187}, {"order": "spins opposed in half of the Mn–Mn pairs at 5.43 Å and 2/3 at 6.27 Å", "energy_meV_per_magnetic_atom": -141}, {"order": "spins opposed in half of the Mn–Mn pairs at 5.43 Å and all at 6.27 Å", "energy_meV_per_magnetic_atom": -72}, {"order": "parallel spins", "energy_meV_per_magnetic_atom": 0}]}, "structure": {"cell": {"a": 6.235}, "sites": [["Mn", "2a", 0, 0, 0], ["In", "8c", 0.25, 0.25, 0.25]], "relaxed_in": "r²SCAN", "starting_structure": "a calculated one from the Alexandria database"}, "ground_state": {"method": "r²SCAN", "program": "dft", "energy_above_hull_meV_per_atom": 0}, "notes_on_the_results": {"notes": ["By their coarse meshes of k-points, the list's energies can be several meV off.", "Spins are opposed in all of the Mn–Mn pairs at 5.40 Å and in none at 6.23 Å. The spins form alternating (100) layers, 3.1 Å apart.", "This is the lowest state found from four collinear starts. The list's distances and energies, per Mn, are from rougher runs with fewer k-points, on the structure relaxed from parallel spins. With the two compared states relaxed and with the full k-points, this state lies 208 meV per Mn below parallel spins."]}}